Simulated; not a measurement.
{"title": "Diffusion of Ge through Ta₂C, by Ta vacancies", "series": ["Ge in conducting carbides, on a metal's site", "Guests in Ta₂C, on the Ta site"], "method": "Plane-wave PAW DFT in our DFT code, in a neutral periodic cell of the ideal crystal, of fixed size, at 0 K, with no zero-point energy or spin–orbit coupling. The learned potential PET-OMat-S 1.0 proposed starting structures, and gives none of the values. r²SCAN relaxed them with quicker settings: a 2×2×2 k-mesh, a smearing of 0.2 eV, coarser grids, larger cores for a host's late metals, and plane waves that fade out around 390 eV. r²SCAN's energies are single points at those structures, on a 6×6×6 mesh (interpolated from a coarser one) with that cutoff at 390 eV and a search for lower electronic and magnetic states, and are extrapolated from a smearing of 0.1 eV to none. PBEsol, RPBE and optB86b-vdW gave single points on the coarse mesh, with spin only where r²SCAN has moments and with those structures stretched to each one's own lattice, and take r²SCAN's correction for the mesh. Tantalum has 13 valence electrons.", "search": "The potential found 23 forms and tried 116 paths between them. r²SCAN then made 18 relaxations, screened the saddles that could matter by single points, and made 10 climbing-image elastic bands, from bent starts. No saddle's vibrations were calculated. The search allows one vacancy, within 5.5 Å of the guest, and at most one host atom on a wrong site, so it leaves out clusters of vacancies. This is diffusion through the perfect lattice, while in a real film grain boundaries are often much faster.", "definitions": "The migration barrier is the highest saddle of the lowest path found on which the guest can travel without end, over the defect's lowest form. The pair has to travel as a whole, so the vacancy must also get round the guest, or leave it and come back. A binding energy is positive where the two attract. The activation energies are the highest saddle over the lone guest on its site, with and without the cost of making the vacancy, and hold at low temperature while few guests are paired. But where a vacancy costs less than the binding energy, most guests on these sites are paired in equilibrium, so the one with equilibrium vacancies counts from the pair, and equals the migration barrier. Clusters aren't allowed for. A guest that prefers another sort of site has to pay that difference too. A removed host atom goes to a reservoir at either of two limits. Each is where the host meets that pure element (body-centred cubic Ta; diamond) or, if that comes first, where the other element's vacancies cost nothing. Each method has its own limits, which are named as in r²SCAN. These are outer bounds, which ignore antisites, the host's other compounds and any that the guest would form. A relaxation volume is by how much the defect would swell the crystal at a fixed shape (which the bulk modulus also assumes), and directions are on the conventional cell's three axes.", "known_errors": "Against measurements, the main method's activation energies with equilibrium vacancies, taken at a pure element's chemical potential or midway between the two and not at these records' narrower limits, were 51% off on average (2.25 eV, and at worst 101% too high, for Mo in MoSi₂) for 10 cases in TiC, ZrC, NbC, NiAl, MoSi₂, TiSi₂, CoSi₂ and TiN, and 9 were too high. That misses our mark for the values. The other functionals erred alike. The cell's size and the search's limits explain a part. The rest, which wasn't tested, is probably that real samples are off stoichiometry, and diffuse by clusters of defects or along boundaries. So diffusion in a real film may be many decades faster. The barrier wasn't checked apart from the other terms. In tests, a final mesh 1.6 times as dense moved 9 barriers by 0.01 eV on average (0.4% of their size, and 0.03 eV at most), and 21 vacancies' formation energies by 0.03 eV on average (1.4% of their size, and 0.13 eV at most). Cells of twice the size moved 14 barriers by 0.09 eV on average (3.0% of their size, and 0.39 eV at most), and 12 vacancies' formation energies by 0.07 eV on average (2.3% of their size, and 0.29 eV at most). VASP in our DFT code's place moved 7 barriers by 0.01 eV on average (0.3% of their size, and 0.02 eV at most), and 4 vacancies' formation energies by 0.01 eV on average (0.3% of their size, and 0.02 eV at most). The search can miss a lower path or form. Of 53 routes that a test searched again, twice as hard and with other potentials, 4 ended with a saddle or a resting form over 0.1 eV lower, and 2 with one that much higher, by up to 23% of the barrier. Binding energies are less sure in proportion. The denser mesh moved 7 of them by 0.03 eV on average (9% of their size, and 0.06 eV at most), and the larger cells moved 10 by 0.04 eV (10%, and 0.14 eV at most).", "host": {"name": "Ta₂C", "structure": "anti-CdI₂ type", "space_group": "P-3m1 (164)", "r²SCAN lattice constants, Å": [3.11, 3.11, 4.942], "r²SCAN bulk modulus, GPa": 270, "supercell": "108 sites, at least 11.85 Å from their images", "formation energy, eV per atom": {"r²SCAN": -0.73, "PBEsol": -0.67, "RPBE": -0.66, "optB86b-vdW": -0.66}, "r²SCAN mean Bader charges, e": {"Ta": 1.0, "C": -2.01}, "r²SCAN chemical potentials, in eV from the pure elements'": {"Ta-rich": {"Ta": 0.0, "C": -2.19}, "C-rich": {"Ta": -1.1, "C": 0.0}}}, "values": {"migration barrier, eV": {"r²SCAN": 4.52, "PBEsol": 4.27, "RPBE": 4.31, "optB86b-vdW": 4.27}, "vacancy's formation energy, eV": {"against pure Ta": {"r²SCAN": 5.46, "PBEsol": 5.68, "RPBE": 5.16, "optB86b-vdW": 5.49}, "Ta-rich": {"r²SCAN": 5.46, "PBEsol": 5.68, "RPBE": 5.16, "optB86b-vdW": 5.49}, "C-rich": {"r²SCAN": 4.36, "PBEsol": 4.68, "RPBE": 4.17, "optB86b-vdW": 4.5}}, "activation energy with equilibrium vacancies, eV": {"Ta-rich": {"r²SCAN": 8.31, "PBEsol": 8.57, "RPBE": 7.94, "optB86b-vdW": 8.24}, "C-rich": {"r²SCAN": 7.21, "PBEsol": 7.57, "RPBE": 6.94, "optB86b-vdW": 7.25}}, "binding energy of the lowest pair, eV": {"r²SCAN": 1.66, "PBEsol": 1.39, "RPBE": 1.54, "optB86b-vdW": 1.52}, "activation energy at a fixed concentration of vacancies, eV": {"r²SCAN": 2.85, "PBEsol": 2.89, "RPBE": 2.78, "optB86b-vdW": 2.75}, "r²SCAN binding energy of a pair 5.37 Å apart, partly with the quicker settings, eV": -0.02, "the path's highest hop that moves the guest": {"in which": "an atom of Ta moves 3.2 Å and the guest moves 1.28 Å", "its top over the lowest pair, eV": {"r²SCAN": 4.52, "PBEsol": 4.27, "RPBE": 4.31, "optB86b-vdW": 4.27}}, "directions": "That barrier is for travel within the (0 0 1) plane or any equivalent. A vacancy that goes further than 5.5 Å from the guest wasn't tried, and might open more directions at that barrier.", "migration barrier in all three dimensions (an upper bound), eV": {"r²SCAN": 5.97, "PBEsol": 5.65, "RPBE": 5.66, "optB86b-vdW": 5.72}, "agreement": "r²SCAN, PBEsol, RPBE and optB86b-vdW put the migration barrier from 4.27 to 4.52 eV, a spread of 6% of r²SCAN's value."}, "rates": {"about": "Each is log₁₀ of a rate in s⁻¹, as ν exp(−E/kT) with that functional's energy. ν is 3.3 THz, the frequency in a sine-shaped well of the limiting hop's r²SCAN height, length and mass. That leaves out the entropy and the number of equivalent hops, which can add two or more decades, and an error of 0.1 eV is 0.75 decades at 400 °C.", "one pair's passages over the highest saddle": {"100 °C": {"r²SCAN": -48.5, "PBEsol": -45.2, "RPBE": -45.7, "optB86b-vdW": -45.1}, "400 °C": {"r²SCAN": -21.3, "PBEsol": -19.5, "RPBE": -19.8, "optB86b-vdW": -19.4}, "800 °C": {"r²SCAN": -8.7, "PBEsol": -7.5, "RPBE": -7.7, "optB86b-vdW": -7.5}}}, "the lowest form, in r²SCAN": {"form": "The guest lies off the sites, 1.51 Å from the nearest. Empty sites: Ta (1.5 Å from the guest), Ta (1.5 Å from the guest).", "guest's nearest atoms' distances, Å": {"Ta": [2.68, 2.68, 2.68, 2.68, 3.38, 3.38, 3.39, 3.39], "C": [2.99, 2.99, 3.0, 3.0]}, "guest's moment, μB": 0.0, "relaxation volume, Å³": -1.7, "atoms around the guest (x y z from it, Å)": "Ta -2.32 0.45 -1.27; Ta -0.77 -2.24 -1.27; Ta 0.77 2.24 1.27; Ta 2.32 -0.46 1.27; C -0.76 1.40 2.53; C -0.82 1.36 -2.54; C 0.83 -1.36 2.53; C 0.77 -1.40 -2.53; Ta -2.27 2.18 1.23; Ta -0.75 3.06 -1.23; Ta 0.76 -3.06 1.23; Ta 2.28 -2.19 -1.23"}, "the highest saddle, in r²SCAN": {"on a hop in which": "an atom of Ta moves 3.2 Å and the guest moves 1.28 Å", "guest's nearest atoms' distances, Å": {"C": [2.18, 2.61, 2.75], "Ta": [2.62, 2.66, 2.77, 2.8, 2.81]}, "guest's moment, μB": 0.0, "relaxation volume, Å³": -3.5, "atoms around the guest (x y z from it, Å)": "C -1.18 -0.74 1.67; C 0.39 1.97 1.66; Ta -1.17 1.12 -2.07; Ta 0.43 -1.61 -2.08; C 2.01 -0.77 1.71; Ta -2.73 0.18 0.42; Ta 1.88 1.83 -0.99; Ta -1.17 -2.52 0.42; Ta -1.05 2.80 0.42; Ta 1.94 -2.48 0.44; Ta -1.15 1.05 2.92; Ta 0.41 -1.59 2.90"}, "path": {"about": "Energies here are r²SCAN's with the quicker settings, over form A, which is the lowest with the final ones. These hops can be repeated without end, and each round advances the guest by 1.56 Å along [1 1 0] on average.", "forms": {"A": {"energy, eV": 0.0, "form": "The guest lies off the sites, 1.51 Å from the nearest. Empty sites: Ta (1.5 Å from the guest), Ta (1.5 Å from the guest)."}, "B": {"energy, eV": 1.05, "form": "The guest lies off the sites, 1.63 Å from the nearest. Empty sites: Ta (1.6 Å from the guest), Ta (1.6 Å from the guest)."}}, "hops": [{"from": "A", "to": "B", "in which": "an atom of Ta moves 3.2 Å and the guest moves 1.28 Å", "top, eV": 4.49}, {"from": "B", "to": "A", "in which": "an atom of Ta moves 3.2 Å and the guest moves 1.28 Å", "top, eV": 4.49}]}, "run_times": ["r²SCAN relaxation of the perfect supercell, in our DFT code (108 atoms): 64 s on 16 vCPUs (AMD EPYC).", "r²SCAN single points at the full cutoff, on the fine mesh with a search for lower electronic states, and on the coarse mesh, in our DFT code, 2 runs (107 to 108 atoms): 641 to 657 s each on 16 vCPUs (AMD EPYC).", "single points in PBEsol, RPBE, optB86b-vdW, in our DFT code, 2 runs (107 to 108 atoms): 102 to 114 s each on 8 vCPUs (AMD EPYC).", "relaxations of a reference crystal or molecule in each functional, in our DFT code, 8 runs (1 to 8 atoms): 4 to 23 s each on 8 vCPUs (AMD EPYC).", "a search for forms and paths with the learned potential PET-OMat-S 1.0, which only proposes structures (107 atoms): 1,069 s on 8 vCPUs (AMD EPYC).", "a stretch of the search for the lowest path, which is many r²SCAN relaxations and elastic bands, in our DFT code (107 atoms): 335 s on one H100.", "r²SCAN single points at the full cutoff, on the fine mesh with a search for lower electronic states, and on the coarse mesh, in our DFT code, 4 runs (107 to 108 atoms): 27 to 45 s each on one H100.", "single points in PBEsol, RPBE, optB86b-vdW, in our DFT code, 2 runs (107 to 108 atoms): 10 to 17 s each on one H100.", "a search for single sites' forms with the learned potential PET-OMat-S 1.0, which only proposes structures, 2 runs (107 to 108 atoms): 54 to 214 s each on 4 vCPUs (Intel Xeon).", "r²SCAN relaxations of one site, in our DFT code, 2 runs (107 to 108 atoms): 79 to 220 s each on 8 vCPUs (AMD EPYC, AMD EPYC 9755)."]}